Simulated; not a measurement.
{"formula": "CuGaGeS4", "space_group": "I-4", "property": "electronic permittivity and Born charges", "method": {"name": "HSE06 perturbation theory, with the ions held, on the structure from r²SCAN", "program": "dft", "known_error": "In our tests of HSE06 on 19 crystals without moments, the electronic permittivity was typically 2% from the measured one, and at worst 35% too low."}, "notes": ["The indices and the reflectance, at normal incidence, hold well below the gap and above the vibrations, and the polarisability is by Clausius and Mossotti's relation. A single permittivity is a mean over directions, and the single index and the reflectance follow from the mean electronic permittivity. The principal indices are listed lowest first, and the birefringence is their spread.", "Tensors have x along a and y in the plane of a and b, and a Born tensor is that of the atom at its site's listed position, with a row for each direction of the field.", "The structure's stability wasn't tested in HSE06.", "The remaining notes are on the crystal's structure and ground state.", "r²SCAN puts Cu's and Ag's filled d levels too high, so such a compound's gap is typically 0.6 to 1.1 eV too narrow, and can close."], "caution": "Some of these results are doubtful; see the notes after them.", "values": {"electronic_permittivity": 6.2, "refractive_index": 2.49, "principal_refractive_indices": [2.482, 2.495, 2.495], "birefringence": 0.013, "reflectance_below_the_gap": 0.182, "electronic_polarisability_Å3_per_formula_unit": 21.4, "electronic_permittivity_tensor": [[6.22, 0, 0], [0, 6.22, 0], [0, 0, 6.16]], "born_charges_e": [{"site": "Cu", "mean": 0.65, "tensor": [[0.72, 0.01, 0], [-0.01, 0.72, 0], [0, 0, 0.5]]}, {"site": "Ga", "mean": 2.78, "tensor": [[2.49, -0.46, 0], [0.46, 2.49, 0], [0, 0, 3.37]]}, {"site": "Ge", "mean": 2.96, "tensor": [[3.02, 0.64, 0], [-0.64, 3.02, 0], [0, 0, 2.86]]}, {"site": "S", "mean": -1.6, "tensor": [[-1.86, -0.22, -0.78], [-0.12, -1.26, 0], [-0.66, 0.13, -1.68]]}]}, "structure": {"cell": {"a": 5.246, "c": 10.254}, "sites": [["Cu", "2a", 0, 0, 0], ["Ga", "2c", 0, 0.5, 0.25], ["Ge", "2b", 0, 0, 0.5], ["S", "8g", 0.2367, 0.2533, 0.6278]], "relaxed_in": "r²SCAN", "starting_structure": "a calculated one, made by putting other elements into a structure from the Materials Project or the Crystallography Open Database and relaxing it with the learned potential PET-OMat"}, "ground_state": {"method": "r²SCAN", "program": "dft", "energy_above_hull_meV_per_atom": 2, "magnetic_order": "none"}, "notes_on_the_results": {"notes": ["Those differ slightly, which adds to the error of any difference between the runs, and can by itself fail a check.", "The field's first k-mesh was too coarse, so HSE06's response is from a finer one."]}, "run_times": {"this_property": ["HSE06 single point (7 atoms, 32 k-points): 9 s on 16 vCPUs (AMD EPYC).", "HSE06 DFPT permittivity and Born charges with their ground state (7 atoms, 32 k-points): 3.6 min on 16 vCPUs (AMD EPYC).", "r²SCAN DFPT permittivity and Born charges with their ground state (7 atoms, 32 k-points): 47 s on 4 vCPUs (Intel Xeon).", "r²SCAN DFPT permittivity and Born charges with their ground state (7 atoms, 5×5×5 k-mesh, further k-points of its own for the field's response): 12 s on 16 vCPUs (AMD EPYC).", "HSE06 DFPT permittivity and Born charges with their ground state (7 atoms, 128 k-points, further k-points of its own for the field's response): 65 s on 32 vCPUs (AMD EPYC).", "Together these used 1.7 vCPU-hours."]}}